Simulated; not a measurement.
{"material": "amorphous Y₀.₉Ti₀.₁O₁.₅₅ on GaN", "family": "amorphous insulators on GaN and silicon carbide", "design": {"channel": "GaN", "host": "Y", "guest": "Ti", "share": 0.1, "nitrogen": 0}, "what": "one periodic stack of amorphous Y₀.₉Ti₀.₁O₁.₅₅ and GaN(0001), with two interfaces", "formula": "Ga120Ti4Y36H18N120O71", "method": "Quenched from the melt with the learned potential PET-MAD, and partly relaxed in r²SCAN with the channel's inner planes held. The barriers use this stack's line-up, HSE06 edges for the channel, and dielectric-dependent PBE0 edges for the vibrating glass. The channel is two mirrored halves, whose backs are capped with hydrogen and face each other across a gap.", "check_against_measurements": {"summary": "Barriers for holes were compared with 18 photoemission values from three groups, mostly of simple oxides on GaN. A change of insulator within one group's values was 0.63 eV off, against 1.03 eV for predicting no change, but among the metal oxides alone it was hardly better than predicting no change. Barriers for electrons failed the same check (1.6 eV off, no better than no change), and oxynitrides, the interface's own dipole and the other properties are unchecked.", "properties": {"barrier for holes": {"bar": "missed, with an error in a change of 0.63 eV, where 0.5 was allowed and predicting no change gives 1.03", "least_change_taken_as_resolved": "0.65 eV"}}, "failed": {"barrier for electrons": "an error in a change of 1.63 eV, against a bar of 0.50 and 1.60 for predicting no change"}}, "known_limit": "Against 12 measured cases on GaN and SiC, ten of this method's conduction edges were within about 0.8 eV, as often high as low. MgO's was about 3 eV too low, and that of an oxide of Al and Ti 1.5 eV too high. So a change in the barrier for electrons between insulators was no better than predicting none.", "caveats": ["By our own rule, a cell is partly crystallised if its cations' strongest Bragg peak is over half a perfect crystal's. Glassy ones have 0.15 to 0.4 of it, and some lie between.", "The hybrid's gaps of these glasses can miss those of real films by about 2 eV either way. Silica's is 9.9 eV against a measured 8.9 (Afanas'ev and Stesmans, 2000), and MgO's barriers on GaN are 2.3 eV for holes and 0.1 for electrons, against a measured 1.2 and 2.8 (Supardan and colleagues, 2019)."], "quench_ps": 13.8, "partly_crystallised": false, "strongest_bragg_peak_of_the_cations": 0.405, "barriers_ev": {"electrons": 1.694, "holes": 0.896}, "r2scan_gap_at_one_k_point_ev": 2.329, "largest_force_left_ev_angstrom": 0.077, "structure_from_learned_potential": {"lattice_angstrom": [[9.567, 5.524, 0.0], [-9.567, 5.524, 0.0], [0.0, 0.0, 45.742]], "sites_fractional": [["Ga", 0.9987, 0.4973, 0.6055], ["Ga", 0.1644, 0.8304, 0.6141], ["Ga", 0.0029, 0.9937, 0.6119], ["Ga", 0.1611, 0.3255, 0.6144], ["Ga", 0.3338, 0.6645, 0.6143], ["Ga", 0.3319, 0.1661, 0.6148], ["Ga", 0.4967, 0.4956, 0.614], ["Ga", 0.6662, 0.8302, 0.6123], ["Ga", 0.4991, 0.9994, 0.6139], ["Ga", 0.6608, 0.3315, 0.6146], ["Ga", 0.8319, 0.6648, 0.6127], ["Ga", 0.8302, 0.1629, 0.6127], ["N", 0.167, 0.6647, 0.5994], ["N", 0.3314, 0.9986, 0.6002], ["N", 0.1675, 0.1647, 0.5991], ["N", 0.3293, 0.4951, 0.6002], ["N", 0.498, 0.8327, 0.5993], ["N", 0.4974, 0.331, 0.5994], ["N", 0.6628, 0.6607, 0.5989], ["N", 0.835, 0.9981, 0.5991], ["N", 0.6647, 0.1671, 0.5998], ["N", 0.8296, 0.4949, 0.5995], ["N", 0.9993, 0.8266, 0.598], ["N", 0.9977, 0.3297, 0.5987], ["Ga", 0.169, 0.6687, 0.556], ["Ga", 0.3334, 0.0005, 0.5573], ["Ga", 0.1676, 0.1667, 0.5567], ["Ga", 0.3331, 0.4993, 0.5573], ["Ga", 0.4998, 0.8336, 0.5568], ["Ga", 0.4991, 0.3329, 0.5569], ["Ga", 0.6656, 0.6656, 0.5566], ["Ga", 0.8337, 0.9994, 0.5566], ["Ga", 0.666, 0.1667, 0.557], ["Ga", 0.8307, 0.4991, 0.5559], ["Ga", 0.0002, 0.8325, 0.5562], ["Ga", 0.0002, 0.3311, 0.5557], ["N", 0.0, 0.5, 0.5426], ["N", 0.1667, 0.8333, 0.5426], ["N", 0.0, 0.0, 0.5426], ["N", 0.1667, 0.3333, 0.5426], ["N", 0.3333, 0.6667, 0.5426], ["N", 0.3333, 0.1667, 0.5426], ["N", 0.5, 0.5, 0.5426], ["N", 0.6667, 0.8333, 0.5426], ["N", 0.5, 0.0, 0.5426], ["N", 0.6667, 0.3333, 0.5426], ["N", 0.8333, 0.6667, 0.5426], ["N", 0.8333, 0.1667, 0.5426], ["Ga", 0.0, 0.5, 0.4998], ["Ga", 0.1667, 0.8333, 0.4998], ["Ga", 0.0, 0.0, 0.4998], ["Ga", 0.1667, 0.3333, 0.4998], ["Ga", 0.3333, 0.6667, 0.4998], ["Ga", 0.3333, 0.1667, 0.4998], ["Ga", 0.5, 0.5, 0.4998], ["Ga", 0.6667, 0.8333, 0.4998], ["Ga", 0.5, 0.0, 0.4998], ["Ga", 0.6667, 0.3333, 0.4998], ["Ga", 0.8333, 0.6667, 0.4998], ["Ga", 0.8333, 0.1667, 0.4998], ["N", 0.1667, 0.6667, 0.4858], ["N", 0.3333, 1.0, 0.4858], ["N", 0.1667, 0.1667, 0.4858], ["N", 0.3333, 0.5, 0.4858], ["N", 0.5, 0.8333, 0.4858], ["N", 0.5, 0.3333, 0.4858], ["N", 0.6667, 0.6667, 0.4858], ["N", 0.8333, 1.0, 0.4858], ["N", 0.6667, 0.1667, 0.4858], ["N", 0.8333, 0.5, 0.4858], ["N", 0.0, 0.8333, 0.4858], ["N", 1.0, 0.3333, 0.4858], ["Ga", 0.1667, 0.6667, 0.4431], ["Ga", 0.3333, 1.0, 0.4431], ["Ga", 0.1667, 0.1667, 0.4431], ["Ga", 0.3333, 0.5, 0.4431], ["Ga", 0.5, 0.8333, 0.4431], ["Ga", 0.5, 0.3333, 0.4431], ["Ga", 0.6667, 0.6667, 0.4431], ["Ga", 0.8333, 1.0, 0.4431], ["Ga", 0.6667, 0.1667, 0.4431], ["Ga", 0.8333, 0.5, 0.4431], ["Ga", 0.0, 0.8333, 0.4431], ["Ga", 1.0, 0.3333, 0.4431], ["N", 0.0, 0.5, 0.4291], ["N", 0.1667, 0.8333, 0.4291], ["N", 0.0, 0.0, 0.4291], ["N", 0.1667, 0.3333, 0.4291], ["N", 0.3333, 0.6667, 0.4291], ["N", 0.3333, 0.1667, 0.4291], ["N", 0.5, 0.5, 0.4291], ["N", 0.6667, 0.8333, 0.4291], ["N", 0.5, 0.0, 0.4291], ["N", 0.6667, 0.3333, 0.4291], ["N", 0.8333, 0.6667, 0.4291], ["N", 0.8333, 0.1667, 0.4291], ["Ga", 0.0, 0.5, 0.3863], ["Ga", 0.1667, 0.8333, 0.3863], ["Ga", 0.0, 0.0, 0.3863], ["Ga", 0.1667, 0.3333, 0.3863], ["Ga", 0.3333, 0.6667, 0.3863], ["Ga", 0.3333, 0.1667, 0.3863], ["Ga", 0.5, 0.5, 0.3863], ["Ga", 0.6667, 0.8333, 0.3863], ["Ga", 0.5, 0.0, 0.3863], ["Ga", 0.6667, 0.3333, 0.3863], ["Ga", 0.8333, 0.6667, 0.3863], ["Ga", 0.8333, 0.1667, 0.3863], ["N", 0.1667, 0.6667, 0.3723], ["N", 0.3333, 1.0, 0.3723], ["N", 0.1667, 0.1667, 0.3723], ["N", 0.3333, 0.5, 0.3723], ["N", 0.5, 0.8333, 0.3723], ["N", 0.5, 0.3333, 0.3723], ["N", 0.6667, 0.6667, 0.3723], ["N", 0.8333, 1.0, 0.3723], ["N", 0.6667, 0.1667, 0.3723], ["N", 0.8333, 0.5, 0.3723], ["N", 0.0, 0.8333, 0.3723], ["N", 1.0, 0.3333, 0.3723], ["H", 0.3333, 1.0, 0.35], ["H", 0.1667, 0.1667, 0.35], ["H", 0.3333, 0.5, 0.35], ["H", 0.5, 0.8333, 0.35], ["H", 0.6667, 0.6667, 0.35], ["H", 0.6667, 0.1667, 0.35], ["H", 0.8333, 0.5, 0.35], ["H", 0.0, 0.8333, 0.35], ["H", 1.0, 0.3333, 0.35], ["Ga", 0.0039, 0.4974, 0.9984], ["Ga", 0.1732, 0.8362, 0.9976], ["Ga", 0.9938, 0.9983, 0.9999], ["Ga", 0.1708, 0.3345, 0.0011], ["Ga", 0.3406, 0.677, 0.9986], ["Ga", 0.3246, 0.1567, 0.9989], ["Ga", 0.5037, 0.5091, 0.9994], ["Ga", 0.6695, 0.8363, 0.0085], ["Ga", 0.5129, 0.0129, 0.0002], ["Ga", 0.6621, 0.3395, 0.9992], ["Ga", 0.8522, 0.6719, 0.9998], ["Ga", 0.8373, 0.1751, 0.9978], ["N", 0.1692, 0.6687, 0.0127], ["N", 0.3389, 0.0002, 0.0135], ["N", 0.1628, 0.1622, 0.0143], ["N", 0.3382, 0.5088, 0.0136], ["N", 0.5057, 0.842, 0.0155], ["N", 0.4911, 0.3338, 0.0129], ["N", 0.6772, 0.6704, 0.0132], ["N", 0.8331, 0.0072, 0.0146], ["N", 0.6756, 0.1798, 0.0143], ["N", 0.8363, 0.499, 0.0138], ["N", 0.0098, 0.8403, 0.0142], ["N", 0.0035, 0.3332, 0.0142], ["Ga", 0.1665, 0.6669, 0.0558], ["Ga", 0.3334, 0.9997, 0.0563], ["Ga", 0.1667, 0.166, 0.0567], ["Ga", 0.3338, 0.5014, 0.0564], ["Ga", 0.4984, 0.8343, 0.058], ["Ga", 0.4984, 0.3326, 0.0561], ["Ga", 0.6681, 0.6648, 0.0574], ["Ga", 0.8358, 0.0038, 0.0577], ["Ga", 0.6686, 0.1689, 0.0565], ["Ga", 0.8339, 0.4989, 0.0563], ["Ga", 0.0021, 0.8345, 0.0565], ["Ga", 0.0001, 0.3335, 0.0565], ["N", 0.0, 0.5, 0.0708], ["N", 0.1667, 0.8333, 0.0708], ["N", 0.0, 0.0, 0.0708], ["N", 0.1667, 0.3333, 0.0708], ["N", 0.3333, 0.6667, 0.0708], ["N", 0.3333, 0.1667, 0.0708], ["N", 0.5, 0.5, 0.0708], ["N", 0.6667, 0.8333, 0.0708], ["N", 0.5, 0.0, 0.0708], ["N", 0.6667, 0.3333, 0.0708], ["N", 0.8333, 0.6667, 0.0708], ["N", 0.8333, 0.1667, 0.0708], ["Ga", 0.0, 0.5, 0.1136], ["Ga", 0.1667, 0.8333, 0.1136], ["Ga", 0.0, 0.0, 0.1136], ["Ga", 0.1667, 0.3333, 0.1136], ["Ga", 0.3333, 0.6667, 0.1136], ["Ga", 0.3333, 0.1667, 0.1136], ["Ga", 0.5, 0.5, 0.1136], ["Ga", 0.6667, 0.8333, 0.1136], ["Ga", 0.5, 0.0, 0.1136], ["Ga", 0.6667, 0.3333, 0.1136], ["Ga", 0.8333, 0.6667, 0.1136], ["Ga", 0.8333, 0.1667, 0.1136], ["N", 0.1667, 0.6667, 0.1276], ["N", 0.3333, 1.0, 0.1276], ["N", 0.1667, 0.1667, 0.1276], ["N", 0.3333, 0.5, 0.1276], ["N", 0.5, 0.8333, 0.1276], ["N", 0.5, 0.3333, 0.1276], ["N", 0.6667, 0.6667, 0.1276], ["N", 0.8333, 1.0, 0.1276], ["N", 0.6667, 0.1667, 0.1276], ["N", 0.8333, 0.5, 0.1276], ["N", 0.0, 0.8333, 0.1276], ["N", 1.0, 0.3333, 0.1276], ["Ga", 0.1667, 0.6667, 0.1703], ["Ga", 0.3333, 1.0, 0.1703], ["Ga", 0.1667, 0.1667, 0.1703], ["Ga", 0.3333, 0.5, 0.1703], ["Ga", 0.5, 0.8333, 0.1703], ["Ga", 0.5, 0.3333, 0.1703], ["Ga", 0.6667, 0.6667, 0.1703], ["Ga", 0.8333, 1.0, 0.1703], ["Ga", 0.6667, 0.1667, 0.1703], ["Ga", 0.8333, 0.5, 0.1703], ["Ga", 0.0, 0.8333, 0.1703], ["Ga", 1.0, 0.3333, 0.1703], ["N", 0.0, 0.5, 0.1843], ["N", 0.1667, 0.8333, 0.1843], ["N", 0.0, 0.0, 0.1843], ["N", 0.1667, 0.3333, 0.1843], ["N", 0.3333, 0.6667, 0.1843], ["N", 0.3333, 0.1667, 0.1843], ["N", 0.5, 0.5, 0.1843], ["N", 0.6667, 0.8333, 0.1843], ["N", 0.5, 0.0, 0.1843], ["N", 0.6667, 0.3333, 0.1843], ["N", 0.8333, 0.6667, 0.1843], ["N", 0.8333, 0.1667, 0.1843], ["Ga", 0.0, 0.5, 0.2271], ["Ga", 0.1667, 0.8333, 0.2271], ["Ga", 0.0, 0.0, 0.2271], ["Ga", 0.1667, 0.3333, 0.2271], ["Ga", 0.3333, 0.6667, 0.2271], ["Ga", 0.3333, 0.1667, 0.2271], ["Ga", 0.5, 0.5, 0.2271], ["Ga", 0.6667, 0.8333, 0.2271], ["Ga", 0.5, 0.0, 0.2271], ["Ga", 0.6667, 0.3333, 0.2271], ["Ga", 0.8333, 0.6667, 0.2271], ["Ga", 0.8333, 0.1667, 0.2271], ["N", 0.1667, 0.6667, 0.2411], ["N", 0.3333, 1.0, 0.2411], ["N", 0.1667, 0.1667, 0.2411], ["N", 0.3333, 0.5, 0.2411], ["N", 0.5, 0.8333, 0.2411], ["N", 0.5, 0.3333, 0.2411], ["N", 0.6667, 0.6667, 0.2411], ["N", 0.8333, 1.0, 0.2411], ["N", 0.6667, 0.1667, 0.2411], ["N", 0.8333, 0.5, 0.2411], ["N", 0.0, 0.8333, 0.2411], ["N", 1.0, 0.3333, 0.2411], ["H", 0.3333, 1.0, 0.2634], ["H", 0.1667, 0.1667, 0.2634], ["H", 0.3333, 0.5, 0.2634], ["H", 0.5, 0.8333, 0.2634], ["H", 0.6667, 0.6667, 0.2634], ["H", 0.6667, 0.1667, 0.2634], ["H", 0.8333, 0.5, 0.2634], ["H", 0.0, 0.8333, 0.2634], ["H", 1.0, 0.3333, 0.2634], ["O", 0.1887, 0.8443, 0.9565], ["O", 0.5182, 0.5382, 0.9582], ["O", 0.801, 0.6241, 0.8499], ["Ti", 0.3563, 0.4143, 0.8731], ["Y", 0.4716, 0.5018, 0.7429], ["Y", 0.2917, 0.4721, 0.6795], ["O", 0.8257, 0.8064, 0.7654], ["O", 0.1581, 0.9502, 0.7149], ["Y", 0.8843, 0.9612, 0.8061], ["Y", 0.8005, 0.2107, 0.7989], ["Y", 0.7481, 0.9238, 0.7406], ["O", 0.5855, 0.9384, 0.7731], ["O", 0.4408, 0.3271, 0.8951], ["O", 0.2709, 0.5823, 0.8173], ["O", 0.8324, 0.659, 0.6521], ["O", 0.0879, 0.667, 0.8468], ["O", 0.0234, 0.4764, 0.959], ["O", 0.337, 0.6587, 0.6541], ["O", 0.0505, 0.1578, 0.8202], ["Y", 0.5133, 0.0496, 0.7467], ["Y", 0.252, 0.6311, 0.8654], ["O", 0.6668, 0.7551, 0.818], ["O", 0.8357, 0.8732, 0.6996], ["Ti", 0.2976, 0.682, 0.7387], ["Y", 0.9699, 0.1539, 0.8644], ["Y", 0.6764, 0.6622, 0.6805], ["O", 0.5044, 0.0057, 0.6547], ["O", 0.3927, 0.7369, 0.9613], ["O", 0.5793, 0.9055, 0.9101], ["O", 0.1907, 0.3231, 0.9621], ["O", 0.7669, 0.0652, 0.8344], ["Y", 0.3962, 0.9224, 0.9322], ["Y", 0.0562, 0.8493, 0.8546], ["Y", 0.7219, 0.5707, 0.9353], ["Y", 0.2372, 0.1584, 0.7357], ["O", 0.0256, 0.9825, 0.651], ["O", 0.0426, 0.3773, 0.7831], ["O", 0.4988, 0.6575, 0.7058], ["Y", 0.4773, 0.2614, 0.7963], ["Y", 0.4625, 0.6724, 0.9239], ["Ti", 0.421, 0.1813, 0.8688], ["O", 0.4638, 0.6025, 0.8708], ["O", 0.2885, 0.1223, 0.9582], ["O", 0.1685, 0.8253, 0.654], ["O", 0.3909, 0.3261, 0.8388], ["O", 0.6966, 0.7413, 0.9148], ["O", 0.9011, 0.9282, 0.8582], ["Y", 0.7029, 0.7369, 0.8658], ["Y", 0.8867, 0.4894, 0.8671], ["O", 0.196, 0.5112, 0.72], ["O", 0.8818, 0.3909, 0.8271], ["Y", 0.7729, 0.6391, 0.8015], ["O", 0.9059, 0.5811, 0.776], ["O", 0.0238, 0.1155, 0.9106], ["O", 0.6083, 0.4739, 0.7738], ["O", 0.4128, 0.6502, 0.7622], ["Y", 0.7688, 0.4585, 0.7396], ["Y", 0.3713, 0.33, 0.9408], ["O", 0.4408, 0.838, 0.8475], ["Y", 0.09, 0.9676, 0.9327], ["O", 0.4971, 0.1804, 0.7045], ["O", 0.6202, 0.4722, 0.708], ["O", 0.81, 0.1672, 0.896], ["Y", 0.4823, 0.7704, 0.8061], ["Y", 0.7983, 0.993, 0.9283], ["Y", 0.0663, 0.647, 0.9291], ["O", 0.3543, 0.3358, 0.7064], ["O", 0.0025, 0.8406, 0.8065], ["O", 0.487, 0.4763, 0.6554], ["Y", 0.5127, 0.8351, 0.6795], ["Y", 0.3237, 0.9891, 0.6809], ["O", 0.3148, 0.3237, 0.7705], ["O", 0.3531, 0.1775, 0.6557], ["O", 0.5018, 0.116, 0.8989], ["O", 0.8451, 0.1785, 0.9567], ["Y", 0.0595, 0.3372, 0.9286], ["O", 0.0495, 0.4868, 0.8954], ["O", 0.6596, 0.8161, 0.6516], ["O", 0.0568, 0.1714, 0.7173], ["O", 0.7754, 0.4449, 0.9085], ["O", 0.9315, 0.9538, 0.9616], ["O", 0.1825, 0.3714, 0.8597], ["O", 0.0178, 0.7879, 0.9024], ["O", 0.8411, 0.3294, 0.7173], ["Y", 0.0317, 0.7935, 0.7556], ["O", 0.6339, 0.3595, 0.9598], ["O", 0.3682, 0.8453, 0.7151], ["O", 0.6431, 0.3352, 0.6554], ["O", 0.1338, 0.3051, 0.6539], ["Y", 0.0066, 0.3121, 0.7386], ["O", 0.8758, 0.1032, 0.7673], ["Y", 0.0683, 0.5687, 0.8026], ["Y", 0.6949, 0.2386, 0.9307], ["Y", 0.9518, 0.0888, 0.6763], ["O", 0.6599, 0.0188, 0.7095], ["O", 0.8988, 0.6682, 0.9613], ["Y", 0.7015, 0.2012, 0.6822], ["O", 0.5538, 0.0584, 0.9615], ["O", 0.8306, 0.1659, 0.6525], ["O", 0.2861, 0.7283, 0.9082], ["O", 0.2462, 0.0443, 0.8692], ["O", 0.3542, 0.091, 0.7661], ["O", 0.297, 0.4436, 0.9119], ["O", 0.1919, 0.7164, 0.7636], ["Ti", 0.4942, 0.3254, 0.6803], ["Y", 0.2122, 0.3587, 0.809], ["O", 0.5285, 0.1707, 0.8391], ["Y", 0.9941, 0.8044, 0.682], ["Y", 0.6001, 0.0278, 0.8669], ["O", 0.6523, 0.2447, 0.7719], ["O", 0.9198, 0.6615, 0.7189]]}, "structure_after_r2scan": {"lattice_angstrom": [[9.567, 5.524, 0.0], [-9.567, 5.524, 0.0], [0.0, 0.0, 45.742]], "sites_fractional": [["Ga", 0.9983, 0.4972, 0.606], ["Ga", 0.1636, 0.8299, 0.6143], ["Ga", 0.0024, 0.9935, 0.6123], ["Ga", 0.1602, 0.325, 0.6144], ["Ga", 0.3329, 0.6635, 0.6145], ["Ga", 0.3314, 0.1659, 0.6151], ["Ga", 0.4961, 0.495, 0.6145], ["Ga", 0.6654, 0.8296, 0.6129], ["Ga", 0.4982, 0.9989, 0.6142], ["Ga", 0.6601, 0.3311, 0.615], ["Ga", 0.8313, 0.6647, 0.6131], ["Ga", 0.8293, 0.163, 0.6131], ["N", 0.1667, 0.6646, 0.5995], ["N", 0.3309, 0.9985, 0.6004], ["N", 0.167, 0.1642, 0.5992], ["N", 0.329, 0.4945, 0.6003], ["N", 0.4976, 0.8321, 0.5996], ["N", 0.4969, 0.3308, 0.5996], ["N", 0.6623, 0.6605, 0.5992], ["N", 0.8342, 0.9979, 0.5995], ["N", 0.6638, 0.1666, 0.5999], ["N", 0.8291, 0.4948, 0.5997], ["N", 0.9987, 0.8265, 0.5982], ["N", 0.9969, 0.3294, 0.5988], ["Ga", 0.1689, 0.6687, 0.5562], ["Ga", 0.3333, 0.0006, 0.5575], ["Ga", 0.1676, 0.1666, 0.5569], ["Ga", 0.3331, 0.4992, 0.5575], ["Ga", 0.4998, 0.8337, 0.5571], ["Ga", 0.4991, 0.3329, 0.5571], ["Ga", 0.6655, 0.6656, 0.5569], ["Ga", 0.8335, 0.9994, 0.5569], ["Ga", 0.6658, 0.1667, 0.5572], ["Ga", 0.8306, 0.4992, 0.5562], ["Ga", 0.0001, 0.8326, 0.5564], ["Ga", 0.0, 0.3311, 0.5559], ["N", 0.0, 0.5, 0.5426], ["N", 0.1667, 0.8333, 0.5426], ["N", 0.0, 0.0, 0.5426], ["N", 0.1667, 0.3333, 0.5426], ["N", 0.3333, 0.6667, 0.5426], ["N", 0.3333, 0.1667, 0.5426], ["N", 0.5, 0.5, 0.5426], ["N", 0.6667, 0.8333, 0.5426], ["N", 0.5, 0.0, 0.5426], ["N", 0.6667, 0.3333, 0.5426], ["N", 0.8333, 0.6667, 0.5426], ["N", 0.8333, 0.1667, 0.5426], ["Ga", 0.0, 0.5, 0.4998], ["Ga", 0.1667, 0.8333, 0.4998], ["Ga", 0.0, 0.0, 0.4998], ["Ga", 0.1667, 0.3333, 0.4998], ["Ga", 0.3333, 0.6667, 0.4998], ["Ga", 0.3333, 0.1667, 0.4998], ["Ga", 0.5, 0.5, 0.4998], ["Ga", 0.6667, 0.8333, 0.4998], ["Ga", 0.5, 0.0, 0.4998], ["Ga", 0.6667, 0.3333, 0.4998], ["Ga", 0.8333, 0.6667, 0.4998], ["Ga", 0.8333, 0.1667, 0.4998], ["N", 0.1667, 0.6667, 0.4858], ["N", 0.3333, 1.0, 0.4858], ["N", 0.1667, 0.1667, 0.4858], ["N", 0.3333, 0.5, 0.4858], ["N", 0.5, 0.8333, 0.4858], ["N", 0.5, 0.3333, 0.4858], ["N", 0.6667, 0.6667, 0.4858], ["N", 0.8333, 1.0, 0.4858], ["N", 0.6667, 0.1667, 0.4858], ["N", 0.8333, 0.5, 0.4858], ["N", 0.0, 0.8333, 0.4858], ["N", 1.0, 0.3333, 0.4858], ["Ga", 0.1667, 0.6667, 0.4431], ["Ga", 0.3333, 1.0, 0.4431], ["Ga", 0.1667, 0.1667, 0.4431], ["Ga", 0.3333, 0.5, 0.4431], ["Ga", 0.5, 0.8333, 0.4431], ["Ga", 0.5, 0.3333, 0.4431], ["Ga", 0.6667, 0.6667, 0.4431], ["Ga", 0.8333, 1.0, 0.4431], ["Ga", 0.6667, 0.1667, 0.4431], ["Ga", 0.8333, 0.5, 0.4431], ["Ga", 0.0, 0.8333, 0.4431], ["Ga", 1.0, 0.3333, 0.4431], ["N", 0.0, 0.5, 0.4291], ["N", 0.1667, 0.8333, 0.4291], ["N", 0.0, 0.0, 0.4291], ["N", 0.1667, 0.3333, 0.4291], ["N", 0.3333, 0.6667, 0.4291], ["N", 0.3333, 0.1667, 0.4291], ["N", 0.5, 0.5, 0.4291], ["N", 0.6667, 0.8333, 0.4291], ["N", 0.5, 0.0, 0.4291], ["N", 0.6667, 0.3333, 0.4291], ["N", 0.8333, 0.6667, 0.4291], ["N", 0.8333, 0.1667, 0.4291], ["Ga", 0.0, 0.5, 0.3863], ["Ga", 0.1667, 0.8333, 0.3863], ["Ga", 0.0, 0.0, 0.3863], ["Ga", 0.1667, 0.3333, 0.3863], ["Ga", 0.3333, 0.6667, 0.3863], ["Ga", 0.3333, 0.1667, 0.3863], ["Ga", 0.5, 0.5, 0.3863], ["Ga", 0.6667, 0.8333, 0.3863], ["Ga", 0.5, 0.0, 0.3863], ["Ga", 0.6667, 0.3333, 0.3863], ["Ga", 0.8333, 0.6667, 0.3863], ["Ga", 0.8333, 0.1667, 0.3863], ["N", 0.1667, 0.6667, 0.3723], ["N", 0.3333, 1.0, 0.3723], ["N", 0.1667, 0.1667, 0.3723], ["N", 0.3333, 0.5, 0.3723], ["N", 0.5, 0.8333, 0.3723], ["N", 0.5, 0.3333, 0.3723], ["N", 0.6667, 0.6667, 0.3723], ["N", 0.8333, 1.0, 0.3723], ["N", 0.6667, 0.1667, 0.3723], ["N", 0.8333, 0.5, 0.3723], ["N", 0.0, 0.8333, 0.3723], ["N", 1.0, 0.3333, 0.3723], ["H", 0.3333, 1.0, 0.35], ["H", 0.1667, 0.1667, 0.35], ["H", 0.3333, 0.5, 0.35], ["H", 0.5, 0.8333, 0.35], ["H", 0.6667, 0.6667, 0.35], ["H", 0.6667, 0.1667, 0.35], ["H", 0.8333, 0.5, 0.35], ["H", 0.0, 0.8333, 0.35], ["H", 1.0, 0.3333, 0.35], ["Ga", 0.0019, 0.497, 0.9987], ["Ga", 0.1711, 0.8362, 0.9974], ["Ga", 0.9931, 0.998, 0.999], ["Ga", 0.1693, 0.3343, 0.0014], ["Ga", 0.3398, 0.6773, 0.9988], ["Ga", 0.3231, 0.156, 0.9988], ["Ga", 0.5016, 0.5078, 0.9994], ["Ga", 0.6683, 0.8357, 0.0079], ["Ga", 0.5115, 0.0121, 0.0002], ["Ga", 0.6611, 0.3395, 0.9994], ["Ga", 0.8497, 0.6708, 0.9998], ["Ga", 0.836, 0.1746, 0.9979], ["N", 0.168, 0.669, 0.0126], ["N", 0.3374, 0.9996, 0.0134], ["N", 0.1616, 0.1617, 0.0142], ["N", 0.3372, 0.5088, 0.0138], ["N", 0.5052, 0.8422, 0.0156], ["N", 0.4895, 0.333, 0.013], ["N", 0.6752, 0.6696, 0.0131], ["N", 0.8327, 0.0064, 0.0143], ["N", 0.6744, 0.1793, 0.0142], ["N", 0.8352, 0.4989, 0.0141], ["N", 0.0081, 0.8399, 0.0139], ["N", 0.0022, 0.3331, 0.0143], ["Ga", 0.1663, 0.6671, 0.0556], ["Ga", 0.3332, 0.9996, 0.0561], ["Ga", 0.1663, 0.1657, 0.0564], ["Ga", 0.3337, 0.5015, 0.0564], ["Ga", 0.4986, 0.8345, 0.0578], ["Ga", 0.4979, 0.3324, 0.056], ["Ga", 0.668, 0.6649, 0.0572], ["Ga", 0.8357, 0.0036, 0.0573], ["Ga", 0.6685, 0.1689, 0.0564], ["Ga", 0.8338, 0.4989, 0.0563], ["Ga", 0.0021, 0.8347, 0.0563], ["Ga", 0.9999, 0.3334, 0.0565], ["N", 0.0, 0.5, 0.0708], ["N", 0.1667, 0.8333, 0.0708], ["N", 0.0, 0.0, 0.0708], ["N", 0.1667, 0.3333, 0.0708], ["N", 0.3333, 0.6667, 0.0708], ["N", 0.3333, 0.1667, 0.0708], ["N", 0.5, 0.5, 0.0708], ["N", 0.6667, 0.8333, 0.0708], ["N", 0.5, 0.0, 0.0708], ["N", 0.6667, 0.3333, 0.0708], ["N", 0.8333, 0.6667, 0.0708], ["N", 0.8333, 0.1667, 0.0708], ["Ga", 0.0, 0.5, 0.1136], ["Ga", 0.1667, 0.8333, 0.1136], ["Ga", 0.0, 0.0, 0.1136], ["Ga", 0.1667, 0.3333, 0.1136], ["Ga", 0.3333, 0.6667, 0.1136], ["Ga", 0.3333, 0.1667, 0.1136], ["Ga", 0.5, 0.5, 0.1136], ["Ga", 0.6667, 0.8333, 0.1136], ["Ga", 0.5, 0.0, 0.1136], ["Ga", 0.6667, 0.3333, 0.1136], ["Ga", 0.8333, 0.6667, 0.1136], ["Ga", 0.8333, 0.1667, 0.1136], ["N", 0.1667, 0.6667, 0.1276], ["N", 0.3333, 1.0, 0.1276], ["N", 0.1667, 0.1667, 0.1276], ["N", 0.3333, 0.5, 0.1276], ["N", 0.5, 0.8333, 0.1276], ["N", 0.5, 0.3333, 0.1276], ["N", 0.6667, 0.6667, 0.1276], ["N", 0.8333, 1.0, 0.1276], ["N", 0.6667, 0.1667, 0.1276], ["N", 0.8333, 0.5, 0.1276], ["N", 0.0, 0.8333, 0.1276], ["N", 1.0, 0.3333, 0.1276], ["Ga", 0.1667, 0.6667, 0.1703], ["Ga", 0.3333, 1.0, 0.1703], ["Ga", 0.1667, 0.1667, 0.1703], ["Ga", 0.3333, 0.5, 0.1703], ["Ga", 0.5, 0.8333, 0.1703], ["Ga", 0.5, 0.3333, 0.1703], ["Ga", 0.6667, 0.6667, 0.1703], ["Ga", 0.8333, 1.0, 0.1703], ["Ga", 0.6667, 0.1667, 0.1703], ["Ga", 0.8333, 0.5, 0.1703], ["Ga", 0.0, 0.8333, 0.1703], ["Ga", 1.0, 0.3333, 0.1703], ["N", 0.0, 0.5, 0.1843], ["N", 0.1667, 0.8333, 0.1843], ["N", 0.0, 0.0, 0.1843], ["N", 0.1667, 0.3333, 0.1843], ["N", 0.3333, 0.6667, 0.1843], ["N", 0.3333, 0.1667, 0.1843], ["N", 0.5, 0.5, 0.1843], ["N", 0.6667, 0.8333, 0.1843], ["N", 0.5, 0.0, 0.1843], ["N", 0.6667, 0.3333, 0.1843], ["N", 0.8333, 0.6667, 0.1843], ["N", 0.8333, 0.1667, 0.1843], ["Ga", 0.0, 0.5, 0.2271], ["Ga", 0.1667, 0.8333, 0.2271], ["Ga", 0.0, 0.0, 0.2271], ["Ga", 0.1667, 0.3333, 0.2271], ["Ga", 0.3333, 0.6667, 0.2271], ["Ga", 0.3333, 0.1667, 0.2271], ["Ga", 0.5, 0.5, 0.2271], ["Ga", 0.6667, 0.8333, 0.2271], ["Ga", 0.5, 0.0, 0.2271], ["Ga", 0.6667, 0.3333, 0.2271], ["Ga", 0.8333, 0.6667, 0.2271], ["Ga", 0.8333, 0.1667, 0.2271], ["N", 0.1667, 0.6667, 0.2411], ["N", 0.3333, 1.0, 0.2411], ["N", 0.1667, 0.1667, 0.2411], ["N", 0.3333, 0.5, 0.2411], ["N", 0.5, 0.8333, 0.2411], ["N", 0.5, 0.3333, 0.2411], ["N", 0.6667, 0.6667, 0.2411], ["N", 0.8333, 1.0, 0.2411], ["N", 0.6667, 0.1667, 0.2411], ["N", 0.8333, 0.5, 0.2411], ["N", 0.0, 0.8333, 0.2411], ["N", 1.0, 0.3333, 0.2411], ["H", 0.3333, 1.0, 0.2634], ["H", 0.1667, 0.1667, 0.2634], ["H", 0.3333, 0.5, 0.2634], ["H", 0.5, 0.8333, 0.2634], ["H", 0.6667, 0.6667, 0.2634], ["H", 0.6667, 0.1667, 0.2634], ["H", 0.8333, 0.5, 0.2634], ["H", 0.0, 0.8333, 0.2634], ["H", 1.0, 0.3333, 0.2634], ["O", 0.1838, 0.8438, 0.9563], ["O", 0.5129, 0.5347, 0.9583], ["O", 0.7969, 0.6296, 0.8503], ["Ti", 0.348, 0.4128, 0.8725], ["Y", 0.4645, 0.5003, 0.7433], ["Y", 0.2874, 0.4698, 0.6798], ["O", 0.8169, 0.8048, 0.766], ["O", 0.1544, 0.949, 0.715], ["Y", 0.875, 0.9617, 0.8067], ["Y", 0.7981, 0.2136, 0.7987], ["Y", 0.7386, 0.9204, 0.7409], ["O", 0.5764, 0.9347, 0.7731], ["O", 0.436, 0.3277, 0.8949], ["O", 0.2621, 0.582, 0.8174], ["O", 0.8299, 0.6583, 0.6525], ["O", 0.0812, 0.669, 0.8472], ["O", 0.0174, 0.4753, 0.9593], ["O", 0.3342, 0.6564, 0.6543], ["O", 0.0407, 0.1598, 0.8202], ["Y", 0.5068, 0.049, 0.7471], ["Y", 0.243, 0.6279, 0.8658], ["O", 0.6591, 0.7559, 0.8187], ["O", 0.833, 0.8739, 0.7004], ["Ti", 0.2905, 0.6811, 0.7391], ["Y", 0.9611, 0.1587, 0.8643], ["Y", 0.6755, 0.6613, 0.6815], ["O", 0.5015, 0.0038, 0.655], ["O", 0.3944, 0.7392, 0.9617], ["O", 0.5735, 0.9044, 0.9095], ["O", 0.1872, 0.3257, 0.9624], ["O", 0.7578, 0.0661, 0.8341], ["Y", 0.3912, 0.9196, 0.9323], ["Y", 0.044, 0.8473, 0.8553], ["Y", 0.7162, 0.569, 0.9349], ["Y", 0.2327, 0.158, 0.7353], ["O", 0.0217, 0.9812, 0.6515], ["O", 0.0331, 0.3775, 0.7831], ["O", 0.498, 0.6576, 0.7063], ["Y", 0.4652, 0.2571, 0.797], ["Y", 0.4559, 0.6703, 0.9237], ["Ti", 0.407, 0.1721, 0.872], ["O", 0.4562, 0.601, 0.8707], ["O", 0.2834, 0.1224, 0.9583], ["O", 0.1657, 0.824, 0.6542], ["O", 0.3762, 0.3251, 0.8381], ["O", 0.689, 0.7407, 0.9153], ["O", 0.8921, 0.931, 0.859], ["Y", 0.6944, 0.7381, 0.8663], ["Y", 0.8807, 0.4925, 0.8676], ["O", 0.1921, 0.5108, 0.7201], ["O", 0.877, 0.39, 0.8282], ["Y", 0.764, 0.6396, 0.8018], ["O", 0.8984, 0.582, 0.7765], ["O", 0.0188, 0.1199, 0.9102], ["O", 0.5996, 0.4715, 0.7744], ["O", 0.4047, 0.6474, 0.7626], ["Y", 0.7613, 0.4562, 0.7405], ["Y", 0.3642, 0.3288, 0.9406], ["O", 0.4336, 0.8357, 0.848], ["Y", 0.0896, 0.9715, 0.9301], ["O", 0.4925, 0.1787, 0.7049], ["O", 0.6149, 0.4691, 0.7084], ["O", 0.8, 0.1643, 0.8959], ["Y", 0.4736, 0.7692, 0.8066], ["Y", 0.7946, 0.9925, 0.9277], ["Y", 0.0587, 0.6455, 0.9295], ["O", 0.3514, 0.3359, 0.7064], ["O", 0.9945, 0.8418, 0.8072], ["O", 0.4853, 0.4764, 0.6558], ["Y", 0.5083, 0.8325, 0.6799], ["Y", 0.3208, 0.988, 0.681], ["O", 0.3062, 0.3208, 0.7704], ["O", 0.35, 0.1757, 0.6559], ["O", 0.4946, 0.1137, 0.9], ["O", 0.8414, 0.1768, 0.9569], ["Y", 0.0556, 0.3378, 0.9287], ["O", 0.0415, 0.4855, 0.8958], ["O", 0.6581, 0.816, 0.6523], ["O", 0.0558, 0.1747, 0.717], ["O", 0.7675, 0.4411, 0.9085], ["O", 0.9327, 0.9557, 0.9605], ["O", 0.1744, 0.3737, 0.8597], ["O", 0.0014, 0.7788, 0.9027], ["O", 0.8343, 0.3273, 0.7183], ["Y", 0.0234, 0.7935, 0.7562], ["O", 0.6331, 0.3589, 0.9602], ["O", 0.363, 0.8428, 0.7152], ["O", 0.6403, 0.3331, 0.6555], ["O", 0.1313, 0.3048, 0.6538], ["Y", 0.002, 0.3112, 0.7388], ["O", 0.8689, 0.1015, 0.7671], ["Y", 0.0609, 0.5695, 0.8031], ["Y", 0.6916, 0.2372, 0.931], ["Y", 0.9467, 0.0864, 0.6766], ["O", 0.6531, 0.0168, 0.7097], ["O", 0.8911, 0.6633, 0.9614], ["Y", 0.6967, 0.1995, 0.6827], ["O", 0.5497, 0.0558, 0.9615], ["O", 0.8274, 0.166, 0.653], ["O", 0.2794, 0.7231, 0.909], ["O", 0.2283, 0.0379, 0.8769], ["O", 0.3459, 0.0876, 0.7665], ["O", 0.2905, 0.4415, 0.9118], ["O", 0.1843, 0.7155, 0.7639], ["Ti", 0.4912, 0.3255, 0.6806], ["Y", 0.2055, 0.3595, 0.8091], ["O", 0.504, 0.1597, 0.8406], ["Y", 0.9917, 0.8038, 0.6824], ["Y", 0.592, 0.027, 0.8667], ["O", 0.6433, 0.2425, 0.7729], ["O", 0.9093, 0.6613, 0.7194]]}, "definitions": "The barrier for holes is the channel's valence edge less the insulator's, and that for electrons is the insulator's conduction edge less the channel's. By our own rule, the glass's valence edge passes over one filled level for every 20 anions, which in oxides usually puts it 0.2 to 0.7 eV under the highest, and with nitrogen can put it further. Its conduction edge passes over up to as many empty levels that are spread over fewer than ten atoms.", "run_times": ["r²SCAN and HSE06 on the channel's crystal (4 atoms): 11 s on 16 vCPUs (Intel Xeon).", "melt, quench and vibrations of the glass with PET-MAD, 6 runs (102 atoms): 833 to 969 s each on 4 vCPUs (Intel Xeon).", "r²SCAN relaxation of the glass in the DFT code, 6 runs (102 atoms): 126 to 508 s each on 16 vCPUs (AMD EPYC, Intel Xeon).", "levels of the glass in the DFT code, once with HSE06 and twice with dielectric-dependent PBE0, 6 runs (102 atoms): 222 to 388 s each on 16 vCPUs (AMD EPYC, Intel Xeon).", "melt and quench of the insulator on the channel with PET-MAD, 10 runs (279 atoms): 524 to 1,206 s each on 16 vCPUs (AMD EPYC, Intel Xeon).", "r²SCAN relaxation of the stack in the DFT code, 10 runs (369 atoms): 256 to 1,077 s each on 16 vCPUs (AMD EPYC, Intel Xeon)."]}